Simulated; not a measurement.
{"formula": "NiPt6Cu2", "space_group": "Fmmm", "property": "magnetic ground state among collinear orders", "method": {"name": "r²SCAN", "program": "dft", "known_error": "On metals of V to Ni other than oxides and halides in our tests, it told rightly whether a magnet has a net moment or is an antiferromagnet in 82 of 96, made strong magnets' net moments 14% too large on average, and gave moments to 13 of 22 that have no magnetic order. Its competing phases and elements may have used any of our builds. Put on one zero, their energies agreed within 0.13 meV per atom in nine of ten, but about one magnetic run in fifty ended in another state."}, "notes": ["The moments are spins alone, and a site's is that within a sphere whose radius is about 0.4 of its atom's shortest bond.", "A label such as Pt1 counts that element's sites, in the structure's order.", "The values with spin–orbit coupling rest on a further run, with no atom moved and the spins started along c. All the others leave it out.", "Plain r²SCAN's moments in the antiferromagnetic metals that we tested were about right where the measured ones are large, but 1 to 2 μB too high where those are about 2 μB or less. Plain r²SCAN also gives moments, small or large, to many metals that have no magnetic order."], "caution": "Some of these results are doubtful; see the notes after them.", "structure": {"cell": {"a": 3.879, "b": 11.196, "c": 11.61}, "sites": [["Ni", "4a", 0, 0, 0], ["Pt", "8h", 0, 0.3425, 0], ["Pt", "16m", 0, 0.1589, 0.1661], ["Cu", "8i", 0, 0, 0.3321]], "relaxed_in": "r²SCAN", "starting_structure": "a calculated one from the Alexandria database"}, "values": {"magnetic_order": "antiferromagnetic", "kind_of_order_is_decided_in_this_method": true, "net_moment_μB_per_formula_unit": 0.0, "site_moments_μB": {"Ni": [1.14, -1.14], "Pt1": [0.13, -0.13], "Pt2": [0.08, -0.08]}, "with_spin_orbit": {"sizes_of_spin_moments_μB": {"Ni": 1.05}}, "without_it_on_the_same_k_points": {"sizes_of_spin_moments_μB": {"Ni": 1.13}}, "list_of_orders": [{"order": "the ground state's order (spins opposed in none of the Ni–Ni pairs at 3.87 Å, all at 5.93 Å and none at 6.13 Å)", "energy_meV_per_magnetic_atom": -29}, {"order": "spins opposed in none of the Ni–Ni pairs at 3.87 Å, none at 5.93 Å and all at 6.13 Å", "energy_meV_per_magnetic_atom": -2.4}, {"order": "parallel spins", "energy_meV_per_magnetic_atom": 0}, {"order": "spins opposed in all of the Ni–Ni pairs at 3.87 Å, half at 5.93 Å and half at 6.13 Å", "energy_meV_per_magnetic_atom": 10.3}]}, "ground_state": {"method": "r²SCAN", "program": "dft", "energy_above_hull_meV_per_atom": 34}, "notes_on_the_results": {"notes": ["By their coarse meshes of k-points, the list's energies can be several meV off.", "Spins are parallel out to 3.88 Å, and opposed in all of the Ni–Ni pairs at 5.92 Å and in none at 6.12 Å. The spins form alternating (010) layers, 5.6 Å apart.", "This is the lowest state found from six collinear starts. The list's distances and energies, per Ni, are from rougher runs with fewer k-points, on the structure relaxed from parallel spins. With the two compared states relaxed and with the full k-points, this state lies 16.8 meV per Ni below parallel spins. The list leaves out further states, from +10.4 up."]}}